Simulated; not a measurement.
{"formula": "ZnGa2Br8", "space_group": "C2/m", "property": "electric field gradients and quadrupole couplings", "method": {"name": "r²SCAN+rVV10", "program": "dft", "known_error": "In our tests on 74 crystals, 83 quadrupole couplings of various elements lay typically 10% from the measured ones, and within 25% four times in five, though small ones can be far off."}, "notes": ["The gradients are for atoms at rest. Vzz is the tensor's principal value of largest size. A coupling is the size of eQVzz/h, for the isotope's tabulated quadrupole moment Q (Stone, IAEA, INDC(NDS)-0833, 2021). A site's number counts its element's sites in the structure's order.", "The remaining notes are on the crystal's structure and ground state.", "The gap of a halide in r²SCAN+rVV10 is typically 25 to 35% too narrow, by our tests."], "caution": "Some of these results are doubtful; see the notes after them.", "structure": {"cell": {"a": 13.263, "b": 7.972, "c": 6.25, "beta": 91.63}, "sites": [["Zn", "2a", 0, 0, 0], ["Ga", "4i", 0.1764, 0, 0.6178], ["Br", "4i", 0.1734, 0, 0.2433], ["Br", "4i", 0.3417, 0, 0.7313], ["Br", "8j", 0.0821, 0.2248, 0.7628]], "relaxed_in": "r²SCAN+rVV10", "starting_structure": "a calculated one from the Alexandria database"}, "values": {"sites": {"Zn": {"Vzz_1e21_V_per_m2": 3.08, "asymmetry": 0.02, "isotope": "67Zn", "quadrupole_coupling_size_MHz": 9.09, "highest_NQR_line_MHz": 2.73}, "Ga": {"Vzz_1e21_V_per_m2": -3.92, "asymmetry": 0.93, "isotope": "69Ga", "quadrupole_coupling_size_MHz": 16.2, "highest_NQR_line_MHz": 9.2}, "Br1": {"Vzz_1e21_V_per_m2": 39.0, "asymmetry": 0.43, "Vzz_axis": "towards a neighbouring Ga", "isotope": "79Br", "quadrupole_coupling_size_MHz": 291, "highest_NQR_line_MHz": 150}, "Br2": {"Vzz_1e21_V_per_m2": 45.6, "asymmetry": 0.03, "Vzz_axis": "towards a neighbouring Ga", "isotope": "79Br", "quadrupole_coupling_size_MHz": 340, "highest_NQR_line_MHz": 170}, "Br3": {"Vzz_1e21_V_per_m2": -30.8, "asymmetry": 0.91, "Vzz_axis": "at 90° to its shortest bond (to Ga)", "isotope": "79Br", "quadrupole_coupling_size_MHz": 230, "highest_NQR_line_MHz": 130}}}, "ground_state": {"method": "r²SCAN+rVV10", "program": "dft", "energy_above_hull_meV_per_atom": 11, "magnetic_order": "none"}, "notes_on_the_results": {"notes": ["By Löwdin's projections, Br1's p orbital along the axis of Vzz holds 1.56 electrons, and the two across it 1.90 each on average; Br2's p orbital along the axis of Vzz holds 1.52 electrons, and the two across it 1.91 each on average; Br3's p orbital along the axis of Vzz holds 1.93 electrons, and the two across it 1.70 each on average. These counts move charge from anions to cations, so they compare only between sites with like neighbours, and to about 0.03 electron. In our tests such counts followed large changes of a gradient, but not always those of about 10%.", "Where the asymmetry is near 1, Vzz's sign and axis say little.", "The remaining notes are on the crystal's structure and ground state.", "The crystal's relaxation moved far from the starting structure."]}, "run_times": {"this_property": ["r²SCAN+rVV10 single point with electric field gradients (11 atoms, 120 k-points): 10 s on 16 vCPUs (Intel Xeon).", "r²SCAN+rVV10 single point (11 atoms, 120 k-points): 15 s on 16 vCPUs (Intel Xeon).", "Together these used 6.7 vCPU-minutes."]}}